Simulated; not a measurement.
{"material": "amorphous Si₇₀B₂₅Zr₅ oxide", "nominal_atomic_percent": {"B": 8.7, "O": 65.22, "Si": 24.35, "Zr": 1.74}, "how_its_cells_were_made": "The learned potential PET-MAD-S 1.6 cooled 6 melts of about 99 atoms (starting temperature 4400 to 4500 K) at 120 K/ps, with its pressure corrected to DFT's, to 45% of their starting temperature, and then to 300 K in a few ps. VASP, in r²SCAN+rVV10 without spin, then relaxed each glass's atoms and volume at 0 K. Springs kept the hot anions from pairing. So fast a quench leaves more disorder than a real glass has, and the composition may really crystallise or unmix.", "cell": "Number 5 of 6. One cell's values scatter about the glass's.", "atoms_in_the_cell": {"B": 8, "O": 64, "Si": 24, "Zr": 2}, "structure": {"method": "A learned potential's quench, last relaxed in r²SCAN+rVV10 by our DFT code.", "cubic_cell_side_angstrom": 10.928, "positions_angstrom": {"B": [[10.82, 4.55, 7.63], [6.81, 5.04, 9.21], [7.56, 2.88, 9.82], [10.33, 9.3, 2.21], [0.48, 0.26, 10.3], [6.54, 5.47, 6.84], [2.17, 5.89, 5.98], [3.99, 7.55, 9.14]], "O": [[0.21, 1.92, 2.02], [7.69, 10.21, 0.09], [10.18, 4.61, 6.45], [10.22, 7.26, 5.33], [4.9, 4.53, 3.03], [5.95, 9.58, 6.4], [8.75, 7.04, 8.85], [7.35, 5.88, 5.83], [4.39, 2.08, 10.65], [2.05, 7.3, 0.82], [0.51, 1.22, 9.29], [7.84, 7.74, 0.29], [4.89, 10.22, 3.92], [8.78, 1.62, 3.25], [8.71, 0.33, 8.74], [4.6, 0.82, 6.17], [4.37, 3.98, 8.74], [8.97, 9.45, 2.21], [10.81, 8.07, 1.94], [6.92, 1.73, 10.35], [8.65, 2.87, 9.05], [2.5, 10.37, 7.2], [4.33, 6.7, 1.79], [10.34, 10.37, 10.46], [3.74, 9.2, 1.8], [1.49, 0.28, 0.29], [2.16, 3.3, 9.99], [6.95, 0.5, 4.8], [5.37, 0.26, 1.3], [9.12, 1.35, 0.53], [6.95, 4.08, 10.15], [6.39, 6.3, 9.58], [2.0, 3.03, 4.2], [6.09, 2.62, 1.77], [8.81, 5.81, 3.08], [2.22, 0.64, 4.97], [1.76, 7.09, 6.46], [1.99, 5.64, 4.67], [2.85, 1.8, 8.02], [10.78, 5.68, 1.08], [4.4, 2.08, 3.83], [9.22, 3.66, 1.62], [0.26, 10.32, 2.51], [6.82, 3.07, 4.24], [0.16, 0.73, 6.67], [4.11, 8.12, 10.38], [4.13, 4.55, 0.4], [6.8, 8.83, 8.88], [0.01, 7.57, 10.23], [0.43, 3.26, 7.96], [2.54, 0.97, 2.49], [10.78, 8.19, 7.72], [0.79, 9.38, 5.51], [5.18, 5.7, 6.86], [7.09, 4.78, 7.9], [6.4, 9.01, 2.12], [2.4, 4.81, 2.28], [3.44, 6.33, 8.95], [8.63, 2.13, 5.92], [10.92, 4.56, 3.47], [0.02, 5.59, 8.5], [2.74, 4.95, 6.81], [4.8, 10.73, 8.5], [4.44, 8.2, 8.03]], "Si": [[3.7, 0.49, 7.5], [3.96, 5.26, 7.83], [2.83, 1.68, 3.92], [3.78, 3.49, 10.19], [5.09, 9.95, 2.32], [1.56, 2.4, 8.81], [7.43, 7.54, 9.65], [1.62, 4.47, 3.64], [5.56, 9.36, 7.97], [1.12, 0.59, 1.85], [0.43, 7.99, 6.21], [9.9, 4.98, 2.23], [7.84, 1.82, 4.56], [3.95, 5.15, 1.88], [1.36, 10.78, 6.09], [8.84, 0.18, 10.35], [10.36, 7.09, 8.81], [9.52, 2.1, 1.89], [0.46, 7.15, 0.77], [3.55, 7.85, 0.95], [7.74, 9.07, 1.23], [5.58, 10.74, 5.31], [5.71, 1.63, 0.54], [5.55, 3.07, 3.23]], "Zr": [[9.59, 1.72, 7.62], [9.14, 5.68, 5.06]]}}, "density": {"method": "The volume that VASP's r²SCAN+rVV10 gave after the learned potential's quench.", "known_error": "It was 4% from the measured density (root mean square) in 45 oxide glasses and dense films.", "g_per_cm3": 2.5}, "thermal_conductivity": {"method": "Calculated by the harmonic theory of Allen and Feldman, in r²SCAN+rVV10 without spin, by our plane-wave PAW DFT code. That relaxed the cell's atoms again at its volume, to 0.003 eV/Å, and found its force constants by perturbation theory, at 500 eV and Γ. They were interpolated to 4×4×4 wavevectors, with the long-ranged forces of the Born charges. A mode's diffusivity sums its couplings to the others by the heat flux, and we gave that sum's delta function a Gaussian's standard deviation of 1.6 meV, which is four spacings of the lower half of the modes. The modes have Bose–Einstein statistics, and the structure is frozen at every temperature. Anharmonicity, the long free paths of sound waves, any electrons' heat and a film's interfaces are left out.", "known_error": "It usually reads low, and it failed its check on films. For about 55 bulk oxide glasses at room temperature, it gave a median 0.8 of the measured value, and 0.65 to 1.1 for eight in ten. About a quarter of those were measured as diffusivities, which we multiplied by our own heat capacities. For 19 oxide and nitride films the median was 0.8 too, but that range was 0.5 to 1.6, and it predicted the changes between one laboratory's films no better than assuming none. In–Zn and In–Ga–Zn oxides read 0.45 to 0.75, and no oxide of Hf or Zr could be checked. Other temperatures are nearly unchecked, and the cold values can be much lower still, as Si₃N₄'s was at 100 K.", "at_300_k_w_per_m_k": 0.833, "along_x_y_and_z_at_300_k_w_per_m_k": [0.824, 0.804, 0.871], "by_temperature_w_per_m_k": {"100 K": 0.416, "150 K": 0.573, "200 K": 0.686, "250 K": 0.769, "300 K": 0.833, "400 K": 0.924, "500 K": 0.982, "600 K": 1.02}}, "dielectric_response": {"method": "Perturbation theory in r²SCAN+rVV10 by our DFT code, on a shifted 2×2×2 mesh, with the ions' part from the harmonic modes at Γ. One soft mode can dominate that part in a cell.", "known_error": "These weren't themselves checked against measurements. In 356 oxide cells both constants were a median 2% above those of a method in VASP, whose static constant erred by about 25% against measured oxides. That one was 1.6 to 1.8 times too high for five of nine films with much La or Zr, and only 0.4 to 0.6 of the four highest measured constants, those of Nb₂O₅, SrTa₂O₆, LaLuO₃ and a bismuth borate.", "electronic_dielectric_constant": 2.37, "static_dielectric_constant": 4.55, "mean_born_charges_e": {"B": 2.27, "O": -1.67, "Si": 3.33, "Zr": 4.34}}, "run_times": ["r²SCAN+rVV10 relaxation, perturbation theory with a field and Allen–Feldman sums in our DFT code (98 atoms): 371 s on 16 vCPUs (AMD EPYC)."]}